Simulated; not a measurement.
{"formula": "Ag3BiO3", "space_group": "I4_1", "property": "point defect", "of": {"defect": "interstitial Bi"}, "method": {"name": "r²SCAN supercell at one k-point, searched from several starting structures in PBEsol, relaxed in VASP, given its energies by single points in our DFT code, corrected for its size, and set against HSE06's band edges", "program": "VASP 6.6.1 for the supercells' structures, with our DFT code for their energies, our DFT code for the band edges and the permittivity, and pydefect 0.10.1 for the correction", "known_error": "This sort of defect wasn't checked systematically, but donors' levels deeper than 0.1 eV were 0.4 eV from measured ones on average, and anion vacancies' 0.6 eV; formation energies were 0.5 eV off for Schottky and Frenkel pairs, nearly all in halides, and a like calculation of neutral oxygen vacancies was 0.8 eV off. All those tests but the oxygen vacancies' had VASP's energies for the supercells, and not our DFT code's. The cells weren't relaxed again in our DFT code, which would usually change the energies only slightly. A capture's relaxation and emission peak are more sensitive to that."}, "notes": ["Charges from +3 to −1 were calculated, in a supercell of 112 atoms whose images lie 11.0 Å apart. There, at one mean-value k-point, away from Γ, VASP relaxed 23 defect structures with PBEsol, and then, with r²SCAN, the best at each charge that the defect held. A relaxation stops, often at its first step in the second functional, once it is predicted to gain under 4 meV more in the first or 8 meV in the second, and that gain is counted. One that runs out of steps may have up to 50 meV left. The size correction (after Kumagai and Oba) uses a static permittivity of 15.0 to 17.0 by axis.", "By these energies the crystal can't form from O₂ at 1000 K and 1 bar (−1.10 eV for O), so, of the growths that its competing phases allow, the one that needs the least of that gas is taken, whether or not it is the best. These energies put the crystal 3 meV per atom above its competing phases of other formulas, which is within the functional's error, so it is taken as level with them, which narrows the chemical potentials' range or fixes them. From its element at 0 K, whatever else that would form, it costs 2.45 eV less.", "The remaining notes are on the crystal's structure and ground state.", "r²SCAN puts Cu's and Ag's filled d levels too high, so such a compound's gap is typically 0.8 to 1.5 eV too narrow, and can close."], "structure": {"cell": {"a": 14.276, "c": 8.783}, "sites": [["Ag", "8b", 0.0001, 0.2295, 0], ["Ag", "8b", 0.0263, 0.5886, 0.1168], ["Ag", "8b", 0.054, 0.4095, 0.7849], ["Ag", "8b", 0.0595, 0.9169, 0.2253], ["Ag", "8b", 0.1449, 0.1965, 0.7666], ["Ag", "8b", 0.1492, 0.7158, 0.2464], ["Bi", "8b", 0.0986, 0.7783, 0.6299], ["Bi", "8b", 0.0994, 0.2716, 0.3777], ["O", "8b", 0.0376, 0.9075, 0.6637], ["O", "8b", 0.0354, 0.3994, 0.3377], ["O", "8b", 0.0443, 0.2822, 0.6525], ["O", "8b", 0.0429, 0.7945, 0.3617], ["O", "8b", 0.1254, 0.245, 0.1317], ["O", "8b", 0.1277, 0.7558, 0.8762]], "relaxed_in": "r²SCAN", "starting_structure": "a measured one from the Crystallography Open Database"}, "values": {"host_band_gap_eV": 2.62, "stable_charges": [3, 1, 0, -1], "further_charges_may_be_stable": true, "transition_levels": [{"charges": "+3/+1", "above_valence_band_eV": 1.21, "below_conduction_band_eV": 1.41}, {"charges": "+1/0", "above_valence_band_eV": 1.64, "below_conduction_band_eV": 0.98}, {"charges": "0/-1", "above_valence_band_eV": 1.7, "below_conduction_band_eV": 0.92}], "formation_energy_with_fermi_level_at_valence_band_top_eV": {"+3": 0.35, "+2": 1.89, "+1": 2.76, "0": 4.4, "-1": 6.1}, "formation_energy_with_fermi_level_in_mid_gap_eV": 4.07, "growth_for_these_energies": {"chemical_potentials_from_elements_at_0_K_eV": {"Bi": -2.45}, "in_equilibrium_with": ["solid Bi₂O₃ from the Materials Project", "solid Ag₅BiO₄ from the Materials Project", "solid Ag₃O from the Materials Project"]}, "unpaired_electrons": {"+3": 0, "+1": 0, "0": 1, "-1": 0}, "capture_of_a_carrier": {"charge_before": 2, "captures": "hole", "zero_phonon_line_eV": 1.54, "relaxation_energy_eV": 1.19, "mean_phonon_energy_meV": null, "huang_rhys_factor": null, "classical_barrier_to_nonradiative_capture_eV": null, "emission_peak_if_radiative_eV": null, "emission_width_at_300_K_eV": null}}, "ground_state": {"method": "r²SCAN", "program": "our DFT code", "energy_above_hull_meV_per_atom": 3, "magnetic_order": "none"}, "notes_on_the_results": {"notes": ["Aligned by the mean electrostatic potential, HSE06's valence-band top lies 0.59 eV below r²SCAN's, and its conduction-band bottom 0.18 eV above r²SCAN's, whose gap is 1.85 eV with the supercell's settings. These values leave out spin–orbit coupling, which narrows the ground state's gap by 0.08 eV. Unless it is said below, a deep level stays put while those edges move, so its depth changes by that edge's shift.", "The formation energies and levels are from single points in our DFT code with r²SCAN, at the same k-point, on the structures that VASP relaxed: the perfect cell's and the defect's at charges of +3, +2, +1, 0 and −1. The elements' energies are our DFT code's too, as the chemical potentials are. The structures, the spins, the orbitals that decide which states count and the relaxation that follows a capture are VASP's. So are r²SCAN's own gap and band edges above.", "The level (+3/+1) takes more than one electron at once (negative U), and there the charge +2 lies 0.33 eV higher.", "At a charge of +3, it has 4 O at 2.22 to 2.51 Å, and 2 Ag atoms have moved 1.8 to 2.3 Å away from it. At a charge of +1, it has 3 O at 2.24 to 2.73 Å and 1 Ag at 2.63 Å, and one Ag atom has moved 2.4 Å away from it. At a charge of 0, with one unpaired electron and 50% of the atoms' spin on one Bi, it has 2 O at 2.40 to 2.49 Å and 2 Ag at 2.67 to 2.88 Å, and one Ag atom has moved 2.4 Å away from it. At a charge of −1, it has 2 O at 2.43 to 2.53 Å and 3 Ag at 2.66 to 2.91 Å, and one Ag atom has moved 2.4 Å away from it.", "At a charge of +2 the defect can capture a hole from the valence-band top, which frees 1.54 eV. The atoms then rearrange, by 50.3 amu^½ Å in mass-weighted distance, and give 1.19 eV to phonons, so the emission peaks at 0.35 eV. Of that relaxation, 0.14 eV is the correction for the cell's size, mostly for the ions' polarisation beyond it. The motion and its forces are only those within the cell. An atom moves by 1.5 Å or more, so that distance is too long if a like site lies nearer. By the forces that set off that motion, the phonons' mean energy is 11 meV, and so the Huang–Rhys factor is 108. That makes the band 0.27 eV wide at half its height in the cold, and 0.59 eV at 300 K. The two states' parabolas cross 0.03 eV up, which is the classical barrier to capture without light. Any error in HSE06's gap passes into these energies. This capture is at the level (+3/+2), 1.54 eV above the valence-band top and 1.08 eV below the conduction-band bottom. That isn't among the levels above, since the state at a charge of +2 misses being stable by 0.33 eV where it comes nearest. In that state, with one unpaired electron and 40% of the atoms' spin on one Bi and one Ag, it has 3 O at 2.21 to 2.66 Å, and one Ag atom has moved 2.4 Å away from it. One pair of parabolas doesn't describe so long a move, so the phonons' energy, the Huang–Rhys factor and the barrier can't be trusted. By these energies so much of what the capture frees goes to phonons that it would hardly give light, so its peak and width are only for information. In our tests in GaN, this method's emission peaks were 0.15 to 0.9 eV too low.", "The search stops at a charge of +3, though the defect has more electrons to lose. So a level may be missing, and the formation energy too high where the Fermi level is low. At a charge of −1, besides the usual starting structures, one of the structures began with this Bi in the void that it takes at a charge of +1, and one in another void that was used for the positive charges. No such starting structure gave a lower state that holds its charge.", "The charge 0 is stable by only 0.03 eV, which is within this method's error, so it may not be stable at all. Each charge's spin was chosen at a k-point that splits degenerate levels, and in PBEsol unless another came close there, so a higher one may be the true one. Only its likeliest places were calculated, so a lower one may have been missed. At a charge of +1, 0 and −1 it has pushed one Ag so far that it may have taken that atom's site, and left that atom as the interstitial. The two may then cost less apart. Only the nearest neighbours are listed, so longer bonds may be left out. In such a compound of Bi, HSE06's gap may be too wide as well as too narrow, and the levels' depths err with it. The edges' error also passes into the formation energies of charged states, and of those with a shallow or localised carrier."]}, "run_times": {"this_property": ["Our DFT code, HSE06 single point with band energies (56 atoms, 2×2×2 k-mesh, bands at 2 k-points): 8.8 min on 32 vCPUs (Intel Xeon).", "Our DFT code, r²SCAN single point with band energies (56 atoms, 24 k-points, bands at 4 k-points): 39 s on 16 vCPUs (Intel Xeon).", "Our DFT code, r²SCAN DFPT Γ-point phonons, permittivity and Born charges with their ground state (56 atoms, 3×3×3 k-mesh, further k-points of its own for the field's response): 21 min on 16 vCPUs (Intel Xeon).", "pydefect, finite-size charge corrections, 29 runs: 2 to 3 s each on 4 vCPUs (AMD EPYC), summing to 67 s.", "Our DFT code, r²SCAN single point, 6 runs (1 k-point): from 72 s (113 atoms, charged cell) to 3.4 min (113 atoms, spin-polarised) on 4 vCPUs (Intel Xeon), summing to 14 min.", "Its runs, timed or not, include those on the perfect crystal, and any on an element, but not those behind its hull of competing phases."]}}